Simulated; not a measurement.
{"formula": "RuC4O4", "space_group": "Ibam", "property": "self-trapping of a carrier as a small polaron", "of": {"carrier": "hole"}, "method": {"name": "r²SCAN+rVV10 supercell at one k-point, searched from several distortions in PBEsol, with the carrier's self-interaction avoided by taking its energy from an orbital of the distorted, neutral cell and its forces from a run with a twentieth of it", "program": "VASP 6.6.1, with our DFT code for the permittivities", "known_error": "In 34 cases in oxides and halides, of which only three were free holes, it agreed with measurement on whether a carrier traps itself."}, "notes": ["A starting distortion around a single atom was calculated for Ru and O, and for no other element. Much of the valence-band top lies on Ru.", "Only a few of the crystal's bonds and sites were distorted, so a trap elsewhere isn't ruled out.", "The remaining notes are on the crystal's structure and ground state.", "The gap in r²SCAN+rVV10 is typically 20 to 30% too narrow, by our tests."], "structure": {"cell": {"a": 6.768, "b": 13.975, "c": 5.726}, "sites": [["Ru", "4c", 0, 0, 0], ["C", "8j", 0.1211, 0.1257, 0], ["C", "8j", 0.2578, 0.9403, 0], ["O", "8j", 0.0904, 0.4045, 0], ["O", "8j", 0.1923, 0.1998, 0]], "relaxed_in": "r²SCAN+rVV10", "starting_structure": "a calculated one from the Materials Project"}, "values": {"trapping_energy_eV": 0.0}, "ground_state": {"method": "r²SCAN+rVV10", "program": "our DFT code", "energy_above_hull_meV_per_atom": 230, "magnetic_order": "none"}, "notes_on_the_results": {"notes": ["The supercell has 90 atoms, and its images lie 11.6 Å apart. In that cell, at one mean-value k-point, away from Γ, VASP relaxed six starting distortions with PBEsol, in which none bound the hole, and then the likeliest of them with r²SCAN+rVV10. In r²SCAN+rVV10, at that k-point, the undistorted cell's highest filled orbital is 49% on O, 33% on Ru and 18% on C, counting only what lies within spheres about the atoms.", "No self-trapped hole was found. From the likeliest starting structure it spread too far to count as localised in both functionals, even when the forces that it exerts on the atoms were artificially increased. So the trapping energy is given as 0. A large polaron, wider than the cell, isn't ruled out."]}, "run_times": {"this_property": ["Our DFT code, r²SCAN single point, 2 runs (18 atoms): 6 s (32 k-points) and 21 s (147 k-points) on 4 vCPUs.", "Our DFT code, r²SCAN single point with band energies (18 atoms, 32 k-points, bands at 62 k-points): 7 s on 16 vCPUs (AMD EPYC).", "Our DFT code, r²SCAN single point with band energies (18 atoms, 32 k-points, bands at 15 k-points): 20 s on 4 vCPUs (Intel Xeon).", "Our DFT code, r²SCAN DFPT Γ-point phonons, permittivity and Born charges with their ground state (18 atoms, 72 k-points, further k-points of its own for the field's response): 41 s on 16 vCPUs (AMD EPYC).", "pydefect, finite-size charge corrections, 3 runs: 3 to 4 s each on 4 vCPUs (Intel Xeon), summing to 10 s."]}}